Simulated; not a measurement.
{"formula": "Sm3TbO6", "space_group": "R-3", "property": "relaxed structure and formation energy", "method": {"name": "r²SCAN", "program": "our DFT code", "known_error": "On compounds of trivalent lanthanides with 4f in the core in our tests, it missed measured volumes by 1.5% and five formation enthalpies by 0.1 eV per atom on average. Its competing phases and elements may have used any of our builds. Put on one zero, their energies agreed within 0.13 meV per atom in nine of ten, but about one magnetic run in fifty ended in another state."}, "notes": ["A learned potential took the relaxation's first steps, and DFT finished it. No distortion of lower symmetry was looked for, except any that an order of spins or orbitals brings, so the crystal may be unstable against one.", "The hull is built from a list of measured and predicted phases of these elements, in the same method. Most of those were relaxed by a learned potential and then loosely by DFT, which in a few left the potential's cell as it was.", "A label such as Tb1 counts that element's sites, in the structure's order.", "Our list of phases has no other structure of this formula, so none was compared.", "Sm and Tb are calculated as trivalent, with their 4f electrons held in the core, so those moments and levels are left out. Their PAW files are pslibrary's, regenerated with an added f projector that was set by agreement with VASP.", "The gap in r²SCAN is usually too narrow, unless a real 4f level lies inside it."], "values": {"formation_energy_eV_per_atom": -3.754, "energy_above_hull_meV_per_atom": 10, "band_gap_eV": 4.45, "gap_is_direct": true, "least_direct_gap_eV": 4.45, "density_g_per_cm3": 7.29, "volume_Å3_per_atom": 16.08, "magnetic_order_without_4f_moments": "none", "dimensions_of_bonding": 3, "is_polar": false, "nearest_neighbours_Å": {"Tb–O": 2.26, "Sm–O": 2.28}, "neighbours": {"Sm": "6 O at 2.28 to 2.42 Å", "Tb1": "6 O at 2.26 Å [TbO₆ octahedron, angles 82 to 98°]", "Tb2": "6 O at 2.29 Å [TbO₆ octahedron, angles 81 to 99°]", "O1": "3 Sm (1 at 2.28, 1 at 2.41 and 1 at 2.42 Å) and 1 Tb at 2.29 Å", "O2": "1 Tb at 2.26 Å and 3 Sm (1 at 2.32, 1 at 2.36 and 1 at 2.38 Å)"}, "shortest_distances_of_other_pairs_Å": {"Sm–Tb": 3.44, "Sm–Sm": 3.59}, "lowest_mixture_of_other_formulas": [{"formula": "Sm2O3", "space_group": "Ia-3", "share_of_atoms": 0.733, "formation_energy_eV_per_atom": -3.729, "structure_is_from": "the Materials Project"}, {"formula": "SmTb15O24", "space_group": "C2", "share_of_atoms": 0.267, "formation_energy_eV_per_atom": -3.861, "structure_is_by_analogy": true}], "energy_above_that_mixture_meV_per_atom": 10}, "structure": {"cell": {"a": 9.836, "c": 11.514}, "sites": [["Sm", "18f", 0.0386, 0.2657, 0.2095], ["Tb", "3a", 0, 0, 0], ["Tb", "3b", 0, 0, 0.5], ["O", "18f", 0.0269, 0.2167, 0.4042], ["O", "18f", 0.0279, 0.1865, 0.8722]], "relaxed_in": "r²SCAN", "before_relaxation": {"source": "a calculated one from the Alexandria database", "space_group": "R-3", "cell": {"a": 9.892, "c": 11.591}, "sites": [["Sm", "18f", 0.0386, 0.2657, 0.2098], ["Tb", "3a", 0, 0, 0], ["Tb", "3b", 0, 0, 0.5], ["O", "18f", 0.0274, 0.2169, 0.4042], ["O", "18f", 0.0279, 0.1865, 0.8722]]}}, "notes_on_the_results": {"notes": ["Through its 6 O, Sm shares edges with 4 Sm and 2 Tb, and corners with 4 Sm (Sm–O–Sm 124 to 127°) and 2 Tb. Through its 6 O, each Tb shares edges with 6 Sm, and corners with 6 Sm.", "The formation energy is relative to rhombohedral Sm, hcp Tb (taken without spin, though weak 5d moments would lower that metal by about 20 meV per atom in r²SCAN with 4f frozen) and O₂ molecules.", "Holding 4f in the core leaves false steps in formation energy from one lanthanide to the next. In our tests against measurement, and relative to La₂O₃, the sesquioxides in plain r²SCAN are bound too weakly by 0.4 eV for each Pr, 0.25 for Nd and 0.1 for Sm, and too strongly by up to 0.1 for Tb to Er and 0.2 for Tm. Gd's and Lu's, with 4f in the valence, are 0.15 and 0.2 too weak on that scale. The steps are smaller in alloys. The energy above the hull mostly cancels these steps. A frozen 4f shell overstates the lanthanides' contraction. In our r²SCAN tests against measured cells, insulators' volumes were typically 2% too large with Pr or Nd and 1 to 2% too small with Dy to Tm, against 0.5% too large with Y, La or Lu. Sm's empty 4f level may really lie below the conduction band, and narrow the gap. Tb's filled 4f level can really lie above the anions' bands, and narrow the gap greatly. Tb₂O₃'s measured optical gap is 3.8 eV (quoted by Gillen et al., arXiv:1208.0503), while in our test HSE06 gave 5.1 with Tb's 4f shell frozen.", "No moments survive from a start with parallel spins.", "The band gap is direct, at Γ."]}, "run_times": {"relaxation_and_ground_state": ["The learned potential PET-OMat, first guess at the structure, which DFT may not use (20 atoms): 8 s on 4 vCPUs (Intel Xeon).", "Our DFT code, r²SCAN single point (20 atoms, 32 k-points, spin-polarised): 23 s on 4 vCPUs (Intel Xeon).", "Our DFT code, r²SCAN single point (20 atoms, 128 k-points): 10 s on 16 vCPUs (Intel Xeon).", "Our DFT code, r²SCAN relaxation (20 atoms, 32 k-points, 5 steps): 11 s on 16 vCPUs (Intel Xeon).", "Our DFT code, r²SCAN single point with band energies (20 atoms, 32 k-points, bands at 55 k-points): 5 s on 16 vCPUs (AMD EPYC).", "Our DFT code, r²SCAN single point with band energies (20 atoms, 32 k-points, bands at 4 k-points): 18 s on 4 vCPUs (Intel Xeon).", "Together these used 10 vCPU-minutes."]}}